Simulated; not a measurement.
{"formula": "TaNb6Ir", "space_group": "Pm-3", "property": "optical response and colour of a metal", "method": {"name": "r²SCAN", "program": "dft", "known_error": "In our tests on 21 metals, its reflectance near 633 nm missed the measured one by 4 percentage points in the median, but by 19 to 28 in copper, TiN and AuAl₂, and in an earlier test by 38 in VN."}, "notes": ["The spectrum is that of independent particles, without local fields or spin–orbit coupling. The free electrons' damping isn't calculated, but taken as 0.1 eV. The transitions between bands are smeared by 0.1 eV, and their lifetimes, which would smooth peaks and dips, are left out.", "A reflectance is a flat surface's at normal incidence, and the colour is that of its mirror reflection in daylight. They and ε are means over polarisations. The film is free-standing and has that mean ε, and the sunlight is AM1.5G. The sphere is far smaller than the wavelength, and a value for a range is a mean over photon energy.", "The lowest plasmon is taken as the first energy at which ε₁ rises through zero with an ε₂ under 2, or under 5 if that zero is sharp. The strongest peak of energy loss can lie far higher. Over 8 eV ε₁ often grazes zero, so the plasmon can be many eV wide, and another zero could have counted. Its energy hasn't been tested against measurement."], "structure": {"cell": {"a": 5.212}, "sites": [["Ta", "1a", 0, 0, 0], ["Nb", "6f", 0.2536, 0, 0.5], ["Ir", "1b", 0.5, 0.5, 0.5]], "relaxed_in": "r²SCAN", "starting_structure": "a calculated one from the Alexandria database"}, "values": {"unscreened_plasma_energy_of_free_electrons_eV": 3.52, "lowest_plasmon_eV": 10.92, "interband_onset_eV": null, "reflectance_percent": {"450 nm": 63, "550 nm": 65, "633 nm": 64, "650 nm": 64}, "permittivity_at_633_nm": {"ε1": -3.0, "ε2": 37}, "interband_ε2": {"0.5 eV": 146, "0.75 eV": 89, "1 eV": 60, "1.25 eV": 49, "1.5 eV": 36, "2 eV": 36, "3 eV": 18, "5 eV": 13}, "plasmonic_quality_−ε1/ε2_at_633_nm": 0.08, "colour_CIELAB": {"L*": 84, "a*": -1, "b*": 2, "C*": 2}, "sunlight_absorbed_by_an_opaque_piece_percent": 33, "daylight_through_a_10_nm_film_percent": 12, "absorption_of_a_small_sphere_in_water_um2_per_um3": {"400 to 700 nm": 10, "700 to 1350 nm": 3.4}, "mean_interband_ε2_from_800_to_2500_nm": 69}, "ground_state": {"method": "r²SCAN", "program": "dft", "energy_above_hull_meV_per_atom": 31, "magnetic_order": "none"}, "notes_on_the_results": {"notes": ["With the transitions between bands, the lowest plasmon lies at 10.92 eV, where the mean ε₁ rises through zero and ε₂, with the free electrons' part, is 2.6. With such a loss a zero counts only if its width is under a fifth of its energy, and this one's width is 2.15 eV.", "The mean ε₂ of the transitions between bands is already over 1 at 0.3 eV, the lowest energy that is looked at, so no onset is given. A clear window, in which it stays under 1 just above the plasmon, is looked for only where the plasmon lies under 5 eV.", "The absorption of a small sphere of it in water has no strong, clear peak between 0.5 and 5 eV, but rises to 40 μm² per μm³ by 5 eV. The sphere's plasmon needs ε₁ near −3.5 and a small ε₂."]}, "run_times": {"this_property": ["r²SCAN single point with independent-particle optics (8 atoms, 432 k-points, 140 bands, k·p interpolation between the k-points): 78 s on 4 vCPUs (Intel Xeon)."]}}